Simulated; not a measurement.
{"formula": "Cs3AlP2", "space_group": "P2_1/c", "property": "surface energy and band edges", "of": {"face": "(1 0 0)", "terminations": ["Cs, with Cs at 1.52 Å beneath it as cut", "Cs, with Cs at 1.03 Å beneath it as cut"]}, "method": {"name": "r²SCAN+rVV10 on a slab, with HSE06 for the band edges that are marked so", "program": "dft", "known_error": "In our tests on ten faces, ionisation energies were on average 0.4 eV off in HSE06 and 0.8 in r²SCAN, and up to 1.1 and 1.7 too low (MgO), and seven faces' affinities 0.3 and 0.4 eV off on average, and up to 0.9 and 1.2; the surface energy is untested."}, "notes": ["The band edges are the crystal's own, and leave out the face's states in the gap, which either side may hold.", "The cut isn't flat, but goes round some atoms.", "The slab's two sides differ, so its energy and stress are their means, and any pair of numbers is in the order of the terminations.", "The slab is bare and stoichiometric. A learned potential (PET-OMat) chose its cut and starting positions, from which r²SCAN+rVV10 relaxed it, with its middle held. A reconstruction may have been missed.", "The remaining notes are on the crystal's structure and ground state.", "The gap in r²SCAN+rVV10 is typically 20 to 30% too narrow, by our tests."], "caution": "Some of these results are doubtful; see the notes after them.", "structure": {"cell": {"a": 11.157, "b": 8.613, "c": 18.896, "beta": 99.35}, "sites": [["Cs", "4e", 0.0827, 0.0531, 0.2463], ["Cs", "4e", 0.1522, 0.5184, 0.968], ["Cs", "4e", 0.2659, 0.0808, 0.922], ["Cs", "4e", 0.2901, 0.1224, 0.6623], ["Cs", "4e", 0.3593, 0.737, 0.2887], ["Cs", "4e", 0.3783, 0.5639, 0.6134], ["Al", "4e", 0.0445, 0.6131, 0.5539], ["Al", "4e", 0.4647, 0.0528, 0.4274], ["P", "4e", 0.0511, 0.1576, 0.0639], ["P", "4e", 0.1063, 0.7102, 0.1391], ["P", "4e", 0.404, 0.1373, 0.3139], ["P", "4e", 0.4929, 0.7048, 0.9687]], "relaxed_in": "r²SCAN+rVV10", "starting_structure": "a measured one from the Crystallography Open Database", "slab": {"atoms": 96, "thickness_A": 22.0, "surface_cell": {"a": 8.61, "b": 18.9, "gamma": 90.0}}}, "values": {"mean_surface_energy_J_per_m2": 0.33, "ionisation_energy_eV": [2.03, 1.76], "electron_affinity_eV": [0.64, 0.36], "ionisation_energy_hse06_eV": [2.28, 2.02], "electron_affinity_hse06_eV": [0.46, 0.2], "empty_surface_states_below_conduction_bottom_eV": 0.37, "mean_tensile_surface_stress_averaged_over_directions_N_per_m": 0.3, "outer_atoms_move_out_from_slab_middle_A": [{"Cs": -0.59}, {"Cs": -0.04}]}, "ground_state": {"method": "r²SCAN+rVV10", "program": "dft", "energy_above_hull_meV_per_atom": 1, "magnetic_order": "none"}, "notes_on_the_results": {"notes": ["The ionisation energy lies outside the usual range, so it may be wrong.", "The lowest of the face's empty states lies only 0.73 eV under the lower of the two vacuum levels. If it's on that side, it may reach well outside the face.", "The cut breaks 9.8 Cs–P (3.59 to 4.09 Å) bonds per nm², besides 6.1 Cs–Al (3.58 to 4.14 Å), 3.7 Cs–Cs (3.91 to 4.11 Å) and 2.5 Cs–P (4.13 to 4.14 Å) contacts, for the two new faces together.", "Another cut of this face gives 0.33 J/m², as the mean of its two sides.", "The remaining notes are on the crystal's structure and ground state.", "Learned potentials relaxed some other structures of this formula and put them higher, and DFT didn't calculate them, so one may still be lower."]}, "run_times": {"this_property": ["The learned potential PET-OMat, first guess at the structure, which DFT may not use (48 atoms): 13 s on 4 vCPUs (AMD EPYC).", "The learned potential PET-OMat, screening and relaxations of candidate slabs, 4 runs: from 2.0 min (at most 128 atoms, 1 face) to 15 min (at most 128 atoms, 13 faces) on 16 vCPUs, summing to 24 min.", "r²SCAN+rVV10 relaxation in a fixed cell, 8 runs (cell with vacuum): from 41 s (48 atoms, 2 k-points, 5 steps) to 5.0 min (96 atoms, 6 k-points, 9 steps) on 16 vCPUs, summing to 18 min.", "r²SCAN+rVV10 single point, 18 runs: from 11 s (48 atoms, 2 k-points, cell with vacuum) to 2.4 min (96 atoms, 8 k-points, cell with vacuum) on 16 vCPUs, summing to 18 min.", "r²SCAN+rVV10 single point with band energies, 6 runs: from 16 s (48 atoms, 4 k-points, bands at 1 k-point) to 3.2 min (96 atoms, 12 k-points, bands at 14 k-points, cell with vacuum) on 16 vCPUs, summing to 13 min.", "HSE06 single point with band energies (48 atoms, 4 k-points, bands at 1 k-point): 64 s on 32 vCPUs (Intel Xeon).", "HSE06 single point, 4 runs (48 atoms, cell with vacuum): from 77 s (2 k-points) to 2.7 min (4 k-points) on 16 vCPUs, summing to 7.3 min.", "Together these used 22 vCPU-hours.", "These runs were for 4 cuts of its faces together."]}}